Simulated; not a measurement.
{"formula": "Pt2Si", "space_group": "I4/mmm", "property": "relaxed structure and ground state", "method": {"name": "BLYP", "program": "dft", "in_general": "The crystal is relaxed with density functional theory in a plane-wave PAW code, using BLYP, a GGA functional, with spin. DFT starts from a learned potential's guess (PET-MAD or PET-OMat) where that lies near the starting structure, and from the starting structure too where the guess goes far. A few collinear magnetic orders are tried wherever a moment survives, and the relaxation keeps the starting symmetry unless such an order lowers it. All this is at 0 K, for perfectly ordered crystals, without zero-point energy, spin–orbit coupling, a Hubbard U or long-range dispersion forces."}, "structure": {"cell": {"a": 4.02, "c": 6.177}, "sites": [["Pt", "4d", 0, 0.5, 0.25], ["Si", "2a", 0, 0, 0]], "relaxed_in": "BLYP", "starting_structure": "a measured one from the Crystallography Open Database", "before_relaxation": {"space_group": "I4/mmm", "cell": {"a": 3.948, "c": 5.963}, "sites": [["Pt", "4d", 0, 0.5, 0.25], ["Si", "2a", 0, 0, 0]]}}, "values": {"volume_Å3_per_atom": 16.64, "density_g_per_cm3": 13.91, "formation_energy_eV_per_atom": -0.629, "band_gap_eV": 0.0, "magnetic_order": "none"}, "measured": ["Measured at an unlisted temperature: a = 3.948 Å and c = 5.963 Å (Zeitschrift für Metallkunde 69, 524, 1978; COD 1539010). The relaxed volume is 7.4% larger."], "notes_on_the_results": {"notes": ["Relaxed Pt₂Si: space group I4/mmm, 3 atoms in the primitive cell, 16.64 Å³ per atom, 13.91 g/cm³", "Neighbours: Pt has 4 Si at 2.53 Å and 6 Pt (4 at 2.84 and 2 at 3.09 Å). Si has 8 Pt at 2.53 Å [cube].", "Formation energy: −0.629 eV per atom, from fcc Pt (space group Fm-3m) and Si (space group Fd-3m).", "Magnetism: no moments. No lower state came from starting with parallel spins.", "Band gap (BLYP): none, so it is a metal. The density of states at the Fermi level, averaged over about 0.1 eV, is 0.26 per eV per atom."]}, "run_times": {"this_calculation": ["BLYP single point, 4 runs (3 atoms): from 3 s (200 k-points, spin-polarised) to 8 s (576 k-points, light settings) on 4 vCPUs, summing to 17 s.", "BLYP relaxation, 2 runs (3 atoms): 5 s (800 k-points, 7 steps) and 39 s (17×17×17 k-mesh, 6 steps) on 4 vCPUs.", "BLYP single point with band energies (3 atoms, 10×10×10 k-mesh, bands at 349 k-points): 4 s on 4 vCPUs (AMD EPYC).", "Together these used 4.3 vCPU-minutes."]}}